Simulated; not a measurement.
{"molecule": "TaOCl", "what": "The cross section and rate for the ionisation of chlorooxotantalum by electrons, with its polarisability, in the gas", "formula": "ClOTa", "about": "Each species is calculated as one molecule in vacuum, in its lowest form found. Molecules are chosen to fill series, and some have never been made.", "series": ["The ions of MOCl, in the gas", "The ions of Ta(O)X, in the gas", "The ions of TaOₙCl, in the gas", "The ions of TaOClₙ, in the gas"], "method": {"structure": "The lowest form found of the neutral, a singlet, from starts that the learned potential OrbMol-v2 proposed. It was relaxed in ωB97X-D3(BJ), in PySCF.", "cross_section": "The binary-encounter-Bethe (BEB) model of Kim and Rudd (Phys. Rev. A 50, 3954), a formula with no fitted constant, on the binding and kinetic energies of Hartree–Fock orbitals from PySCF 2.15.1. Those are in def2-TZVP. The level with the largest share (96%) of the orbital that ωB97X-D3(BJ)'s ion lacks is moved to ωB97M-V's vertical ionisation energy, as is any that lies above that, and the others keep Hartree–Fock's energies, which are often too deep. The rates depend strongly on those levels, so they're rougher than the peak. It's the total over all the ions that a collision gives, but leaves out excitation followed by autoionisation. Orbitals of like energies are listed together. Atoms beyond Ne have that basis uncontracted, and SBKJC core potentials, after Huo and Kim (Chem. Phys. Lett. 319, 576). Ionisation from those cores is left out.", "on_G₀W₀'s_levels": "The same sum, on ωB97X-D3(BJ)'s orbitals in that basis, with their binding energies from PySCF's G₀W₀ (density-fitted, by analytic continuation), and with no level moved. Each estimates a band of the photoelectron spectrum, without spin–orbit coupling, though beyond about 20 eV a real band often breaks up into satellites. Levels that DFT puts deeper than 40 eV only keep DFT's energies, and are marked so. A level's make-up is Löwdin's, in the free atoms' orbitals. Each spin has levels of its own, which only roughly stand for the ion's multiplets.", "dipole_and_polarisability": "ωB97M-V without its VV10 term, in PySCF, with all electrons in x2c-TZVPPall and diffuse functions. The polarisability is the electronic part alone, from the dipole in small static fields."}, "checks_against_measurements": ["On 1 measured peak cross section of a transition metal's compound, BEB on Hartree–Fock's levels is off by 0.30 Å² (2.0%), but that is too few to judge. BEB on G₀W₀'s levels is off by 9.7%.", "The rates, and the cross sections away from the peak, aren't checked.", "On 23 measured first photoelectron bands of transition metals' compounds (mostly closed shells), G₀W₀ is off by a mean of 0.25 eV (2.6%) and at most 0.7 eV, which passes the limit of 5% that was set beforehand. Their deeper levels aren't checked.", "On 16 measured polarisabilities (of hydrides, halides, three metallocenes and OsO4), ωB97M-V is off by a mean of 0.31 Å³ (3.6%), which passes the limit of 6% that was set beforehand, as do its trends. It had no case like this one, so this counts as unchecked."], "doubts": ["Some of these results are doubtful; see the notes after them."], "vertical_ionisation_energy_eV": {"ωB97M-V": 8.07, "PBE0-D3(BJ)": 8.0, "r²SCAN-D4": 7.98, "B2GP-PLYP-D3(BJ)": 7.88, "CCSD(T)": 7.95}, "Hartree–Fock_orbitals_[binding_eV,kinetic_eV,electrons]": [[9.2, 26.4, 2, "moved to the ionisation energy"], [12.9, 35.5, 2], [13.4, 26.5, 2], [13.8, 46.0, 4], [14.6, 50.6, 2], [15.1, 35.7, 2], [29.7, 16.2, 2], [32.9, 81.4, 2], [50.9, 46.8, 4], [52.0, 45.8, 2], [89.9, 35.9, 2], [559.4, 794.6, 2]], "BEB_cross_section_Å²": {"10 eV": 0.488, "12 eV": 0.96, "15 eV": 1.91, "20 eV": 4.08, "30 eV": 6.72, "50 eV": 8.72, "70 eV": 9.13, "100 eV": 8.87, "200 eV": 7.07, "500 eV": 4.18, "1000 eV": 2.55}, "its_peak": {"eV": 72, "Å²": 9.14}, "BEB_rate_coefficient_for_Maxwellian_electrons_m³_per_s": {"kT = 2 eV": {"value": 5.3e-16, "with_the_methods'_highest_and_lowest_ionisation_energies": [5.3e-16, 6e-16]}, "kT = 3 eV": {"value": 3.1e-15, "with_the_methods'_highest_and_lowest_ionisation_energies": [3.1e-15, 3.4e-15]}, "kT = 5 eV": {"value": 1.6e-14, "with_the_methods'_highest_and_lowest_ionisation_energies": [1.6e-14, 1.7e-14]}, "kT = 10 eV": {"value": 7.1e-14, "with_the_methods'_highest_and_lowest_ionisation_energies": [7.1e-14, 7.3e-14]}}, "on_G₀W₀'s_levels": {"G₀W₀_levels_[binding_eV,kinetic_eV,electrons,make-up]": [[8.2, 25.4, 2, "45% Ta 6s, 43% Ta 5d"], [12.0, 39.1, 2, "63% Cl 3p, 34% O 2p"], [12.6, 29.1, 2, "74% Cl 3p"], [12.8, 50.3, 4, "62% O 2p"], [13.3, 44.7, 2, "37% O 2p, 37% Cl 3p"], [14.0, 32.0, 2, "61% Cl 3p"], [25.1, 16.6, 2, "90% Cl 3s"], [27.9, 82.9, 2, "80% O 2s"], [46.5, 46.4, 6, "97% Ta 5p", "DFT's"], [80.8, 36.4, 2, "98% Ta 5s", "DFT's"], [523.3, 793.9, 2, "100% O 1s", "DFT's"]], "BEB_cross_section_Å²": {"10 eV": 0.455, "12 eV": 0.926, "15 eV": 2.31, "20 eV": 4.69, "30 eV": 7.55, "50 eV": 9.68, "70 eV": 10.1, "100 eV": 9.76, "200 eV": 7.73, "500 eV": 4.55, "1000 eV": 2.76}, "its_peak": {"eV": 71, "Å²": 10.1}, "BEB_rate_coefficient_for_Maxwellian_electrons_m³_per_s": {"kT = 2 eV": 5.5e-16, "kT = 3 eV": 3.4e-15, "kT = 5 eV": 1.8e-14, "kT = 10 eV": 8e-14}, "agreement": "Its first level, at 8.18 eV, is 1% above ωB97M-V's vertical ionisation energy. Its peak is 10% above that on Hartree–Fock's levels, and its rate at kT = 3 eV is 9% above theirs."}, "in_ωB97M-V": {"dipole_moment_D": 2.9, "mean_polarisability_Å³": 10.9}, "atoms_in_ωB97X-D3(BJ)_Å": "Ta 0.000 0.000 0.000; O 1.563 -0.263 -0.601; Cl -1.601 0.040 -1.621", "notes_on_the_results": {"doubts": ["The methods disagree on the spin of TaOCl: the triplet is lower in PBE0-D3(BJ), by up to 0.03 eV. The relaxed TaOCl is taken as the singlet in every method.", "In ωB97M-V, TaOCl is a mixture of spins (⟨S²⟩ is 0.64, against 0.00 for a pure singlet), and no energy is corrected for that.", "The run of TaOCl with spin–orbit coupling didn't converge in its own spin, so its values lack that shift."]}, "run_times": ["ωB97X-D3(BJ) relaxations of a neutral species, with its vibrations, and its single points in four functionals and with spin–orbit coupling, and its ions at that structure, its Hartree–Fock orbitals and its dipole in small fields, in PySCF (3 atoms): 706 s on 4 vCPUs (AMD EPYC).", "ωB97X-D3(BJ) single points of a neutral and its cation, with the neutral's Hartree–Fock orbitals and G0W0 levels, in PySCF (3 atoms): 55 s on 4 vCPUs (AMD EPYC)."]}